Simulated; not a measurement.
{"formula": "Sr2B5O9(OH)·H2O", "space_group": "P1", "property": "surface energy and band edges", "of": {"face": "(1 0 -1)", "terminations": ["BO, with O at 0.66 Å, BO2 (out of SrBO2) at 0.83 Å, B at 1.18 Å, BOH (out of BO2H) at 1.51 Å and H at 1.68 Å beneath it as cut", "O (out of BO2H), with Sr (out of SrBO2) at 0.65 Å, B at 1.13 Å, O at 1.30 Å and O at 1.89 Å beneath it as cut"]}, "method": {"name": "r²SCAN on a slab", "program": "dft"}, "notes": ["The cut isn't flat, but goes round some atoms.", "The cut breaks 11.8 Sr–O (2.52 to 2.96 Å) and 3.5 B–O (1.47 to 1.51 Å) bonds per nm², for the two new faces together.", "The slab's two sides differ, so its energy and stress are their means, and any pair of numbers is in the order of the terminations.", "The slab is bare and stoichiometric. A learned potential (PET-OMat) chose its cut.", "The remaining notes are on the crystal's structure and ground state.", "The gap in r²SCAN is typically 20 to 30% too narrow, by our tests."], "caution": "Some of these results are doubtful; see the notes after them.", "values": {"mean_surface_energy_J_per_m2": null, "ionisation_energy_eV": null, "electron_affinity_eV": null}, "structure": {"cell": {"a": 6.495, "b": 6.512, "c": 11.329, "alpha": 88.33, "beta": 86.12, "gamma": 61.37}, "sites": [["Sr", "1a", 0, 0, 0], ["Sr", "1a", 0.0033, 0.813, 0.4759], ["Sr", "1a", 0.4132, 0.9532, 0.6879], ["Sr", "1a", 0.4126, 0.4544, 0.1946], ["H", "1a", 0.925, 0.6468, 0.7259], ["H", "1a", 0.9633, 0.2597, 0.2273], ["H", "1a", 0.8685, 0.2076, 0.7617], ["H", "1a", 0.8976, 0.7481, 0.2353], ["H", "1a", 0.9232, 0.9395, 0.7349], ["H", "1a", 0.9198, 1.0316, 0.233], ["B", "1a", 0.3119, 0.3432, 0.9563], ["B", "1a", 0.353, 0.1617, 0.4163], ["B", "1a", 0.4028, 0.4138, 0.7477], ["B", "1a", 0.4158, 0.9181, 0.2393], ["B", "1a", 0.4949, 0.6029, 0.9089], ["B", "1a", 0.493, 0.4109, 0.5218], ["B", "1a", 0.5301, 0.9153, 0.0144], ["B", "1a", 0.5754, 0.7247, 0.4329], ["B", "1a", 0.8715, 0.5236, 0.9949], ["B", "1a", 0.9055, 0.3313, 0.4746], ["O", "1a", 0.0163, 0.7919, 0.2487], ["O", "1a", 0.0963, 0.3571, 0.0148], ["O", "1a", 0.1381, 0.1691, 0.4789], ["O", "1a", 0.3097, 0.3139, 0.8276], ["O", "1a", 0.3185, 0.5623, 0.9772], ["O", "1a", 0.3363, 0.1367, 0.2852], ["O", "1a", 0.3727, 0.372, 0.4266], ["O", "1a", 0.3987, 0.3584, 0.6333], ["O", "1a", 0.4004, 0.881, 0.1228], ["O", "1a", 0.4413, 0.8475, 0.9156], ["O", "1a", 0.441, 0.6571, 0.5192], ["O", "1a", 0.497, 0.5499, 0.7811], ["O", "1a", 0.5033, 0.7252, 0.3109], ["O", "1a", 0.5109, 0.1457, 0.0079], ["O", "1a", 0.5511, 0.9525, 0.4603], ["O", "1a", 0.7306, 0.4449, 0.9512], ["O", "1a", 0.7499, 0.2541, 0.5118], ["O", "1a", 0.7867, 0.7529, 0.0234], ["O", "1a", 0.8305, 0.5535, 0.4344], ["O", "1a", 0.8507, 0.2111, 0.2076], ["O", "1a", 0.8512, 0.7934, 0.6846], ["O", "1a", 0.9887, 0.0471, 0.7706]], "relaxed_in": "r²SCAN", "starting_structure": "a measured one from the Crystallography Open Database", "slab": {"atoms": 210, "thickness_A": 24.8, "surface_cell": {"a": 6.51, "b": 13.35, "gamma": 103.3}}}, "ground_state": {"method": "r²SCAN", "program": "dft", "energy_above_hull_meV_per_atom": 0, "magnetic_order": "none"}, "notes_on_the_results": {"notes": ["As cut, the slab has an electric field inside, from a polar cut or from charge that passes between its sides, and it wasn't relaxed. Another termination of this face needn't have one. Such a field tilts a slab's levels, and makes its energy depend on its thickness. So its figures are unreliable, and none is given as a value."], "on_the_method": {"known_error": "None applies, since it gives no value."}}, "run_times": {"this_property": ["The learned potential PET-OMat, first guess at the structure, which DFT may not use (42 atoms): 25 s on 4 vCPUs (AMD EPYC).", "The learned potential PET-OMat, screening and relaxations of candidate slabs, 7 runs: from 3.5 min (at most 128 atoms, 1 face) to 22 min (at most 128 atoms, 13 faces) on 16 vCPUs (AMD EPYC), summing to 59 min.", "r²SCAN single point, 30 runs: from 15 s (42 atoms, 40 k-points) to 13 min (210 atoms, 45 k-points, cell with vacuum) on 16 vCPUs, summing to 90 min.", "r²SCAN single point with band energies, 2 runs (42 atoms, bands at 1 k-point): 11 s (24 k-points) and 11 s (18 k-points) on 16 vCPUs (AMD EPYC).", "HSE06 single point with band energies (42 atoms, 18 k-points, bands at 2 k-points): 41 s on 16 vCPUs (Intel Xeon).", "Together these used 40 vCPU-hours.", "These runs were for 10 cuts of its faces together."]}}